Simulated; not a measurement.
{"formula": "MnFeF4", "space_group": "Pnc2", "property": "relaxed structure and formation energy", "method": {"name": "r²SCAN+U (U = 1.7 eV on Mn and 2.5 eV on Fe)", "program": "dft", "known_error": "On oxides and halides with a U in our tests, it missed measured formation enthalpies by 0.03 eV per atom and volumes by 1% on average. Its competing phases and elements may have used any of our builds. Put on one zero, their energies agreed within 0.13 meV per atom in nine of ten, but about one magnetic run in fifty ended in another state."}, "notes": ["A learned potential took the relaxation's first steps, and DFT finished it. No distortion of lower symmetry was looked for, except any that an order of spins or orbitals brings, so the crystal may be unstable against one.", "The hull is built from a list of measured and predicted phases of these elements, in the same method. Most of those were relaxed by a learned potential and then loosely by DFT, which in a few left the potential's cell as it was.", "The energies of the metals with a U, and of O₂, F₂ and Cl₂, each have a shift that is fitted to measured formation enthalpies.", "In our tests on fluorides of Cr and Co, the method favoured the metal's higher valence by about 0.2 eV per metal atom, which bears on the energy above the hull.", "A label such as F1 counts that element's sites, in the structure's order.", "The formation energy is relative to Mn's fitted energy, Fe's fitted energy and F₂'s fitted energy.", "In our tests on five chlorides and bromides, the gap in r²SCAN with a U was up to 1.5 eV too narrow. We have tested no fluoride, whose gap may be several eV too narrow.", "r²SCAN+U can choose the wrong magnetic order, or give one to a crystal that really has none."], "caution": "Some of these results are doubtful; see the notes after them.", "values": {"formation_energy_eV_per_atom": -2.729, "energy_above_hull_meV_per_atom": 16, "band_gap_eV": 2.77, "gap_is_direct": true, "least_direct_gap_eV": 2.77, "density_g_per_cm3": 4.1, "volume_Å3_per_atom": 12.6, "magnetic_order": "antiferromagnetic", "kind_of_order_is_decided_in_this_method": true, "net_moment_μB_per_formula_unit": 0.0, "dimensions_of_bonding": 3, "is_polar": true, "nearest_neighbours_Å": {"Fe–F": 2.06, "Mn–F": 2.07}, "neighbours": {"Mn": "6 F (2 at 2.07, 2 at 2.15 and 2 at 2.16 Å) [MnF₆ octahedron, angles 78 to 105°]", "Fe": "6 F (2 at 2.06, 2 at 2.10 and 2 at 2.11 Å) [FeF₆ octahedron, angles 80 to 100°]", "F1": "2 Mn at 2.07 and 2.15 Å and 1 Fe at 2.10 Å", "F2": "2 Fe at 2.06 and 2.11 Å and 1 Mn at 2.16 Å"}, "shortest_distances_of_other_pairs_Å": {"Mn–Fe": 3.28, "Mn–Mn": 3.76, "Fe–Fe": 3.76}, "lowest_mixture_of_other_formulas": [{"formula": "FeF2", "space_group": "P4_2/mnm", "share_of_atoms": 0.5, "formation_energy_eV_per_atom": -2.537, "structure_is_from": "the Materials Project"}, {"formula": "MnF2", "space_group": "P4_2/mnm", "share_of_atoms": 0.5, "formation_energy_eV_per_atom": -2.953, "structure_is_from": "the Materials Project"}], "energy_above_that_mixture_meV_per_atom": 16}, "structure": {"cell": {"a": 5.415, "b": 4.881, "c": 5.722}, "sites": [["Mn", "2a", 0, 0, 0], ["Fe", "2b", 0.5, 0, 0.3231], ["F", "4c", 0.1707, 0.222, 0.2804], ["F", "4c", 0.3352, 0.7326, 0.5532]], "relaxed_in": "r²SCAN+U (U = 1.7 eV on Mn and 2.5 eV on Fe)", "before_relaxation": {"source": "a calculated one from the Alexandria database", "space_group": "Pnc2", "cell": {"a": 5.489, "b": 4.903, "c": 5.846}, "sites": [["Mn", "2a", 0, 0, 0], ["Fe", "2b", 0.5, 0, 0.3169], ["F", "4c", 0.1708, 0.2222, 0.2782], ["F", "4c", 0.3361, 0.7317, 0.5471]]}}, "notes_on_the_results": {"notes": ["Through its 6 F, Mn shares edges with 2 Fe, and corners with 4 Mn (Mn–F–Mn 126°) and 4 Fe. Through its 6 F, Fe shares edges with 2 Mn, and corners with 4 Mn and 4 Fe (Fe–F–Fe 129°).", "Another structure of this formula, one built by analogy with a form of MgMnF₄, in space group P2_1/c, lies 15 meV per atom below the crystal. That structure has a formation energy of −2.744 eV per atom and 12.7 Å³ per atom, and is listed with 12 atoms in its primitive cell. On its own mesh of k-points, that structure's gap is 2.9 eV in r²SCAN+U (a full calculation may find another magnetic order, and a gap that differs by about 1 eV).", "Occupations of the d shells' natural orbitals, out of 1 for each spin, with U = 2.5 eV on Fe and 1.7 eV on Mn: Mn, majority 1.00 × 3, 0.99 × 2 and minority 0.07, 0.06, 0.03, 0.02 × 2; Fe, majority 1.00 × 4, 0.99 and minority 1.00, 0.08, 0.07, 0.03, 0.02.", "The electrons with a U may settle in several states, and this is the lowest that a search found in this cell.", "The band gap is direct, at Γ."]}, "run_times": {"relaxation_and_ground_state": ["The learned potential PET-OMat, first guess at the structure, which DFT may not use (12 atoms): 9 s on 4 vCPUs (AMD EPYC).", "r²SCAN+U single point, 19 runs (spin-polarised): from 10 s (12 atoms, 72 k-points, light settings) to 32 s (12 atoms, 250 k-points) on 4 vCPUs (AMD EPYC), summing to 5.4 min.", "r²SCAN+U single point, 8 runs (spin-polarised): from 8 s (24 atoms, 36 k-points, light settings) to 18 s (12 atoms, 250 k-points) on 16 vCPUs (AMD EPYC), summing to 93 s.", "r²SCAN+U search for the lowest filling of the orbitals, 2 runs (12 atoms, 3×3×3 k-mesh, spin-polarised, light settings): 18 s to 3.4 min each on 4 vCPUs (AMD EPYC).", "r²SCAN+U relaxation (12 atoms, 72 k-points, spin-polarised, 6 steps): 18 s on 16 vCPUs (AMD EPYC).", "r²SCAN+U single point (12 atoms, 72 k-points, spin-polarised): 51 s on 4 vCPUs (AMD EPYC).", "r²SCAN+U single point with band energies, 2 runs (12 atoms, 250 k-points, spin-polarised): 13 s (bands at 5 k-points) and 24 s (bands at 126 k-points) on 16 vCPUs (AMD EPYC).", "Together these used 80 vCPU-minutes."]}}